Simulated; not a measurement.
{"step": "OH* → H* + O*", "face": "NiSi(010)", "about": "Part of a network of reactions for the thermal atomic layer deposition of NiSi on itself. The slab was cut from the crystal at rev-vdW-DF2's lattice (a = 5.156, b = 3.364, c = 5.600 Å), and is 6.7 Å thick, with its lowest 40% of atoms held and Ni and Si outermost. In rev-vdW-DF2 its surface energy is 16% above that of the lowest face that was tried, (111), at chemical potentials midway between those of the film's equilibria with its two neighbouring solids. In rev-vdW-DF2's tests of this slab with Cl, CO and an adatom, a finer k-mesh than the energies' moved an energy of adsorption by up to 0.01 eV (0.9%), a wider cell (where the site was the same) by 0.05 eV (3.9%), and more held layers by 0.03 eV (2.3%), where the percentages are of those energies' mean size. Large adsorbates in the wide cell also shift the top atoms sideways, by up to 0.5 Å, which those tests don't cover. ", "method": "Plane-wave PAW DFT in our DFT code. rev-vdW-DF2 made the structures and vibrations, from starts that learned potentials proposed, and r²SCAN+rVV10, optB88-vdW and RPBE are single points on those structures. optB88-vdW is close kin to rev-vdW-DF2, so their agreement shows little, and RPBE has no dispersion, so it binds large fragments too weakly. A star marks what is adsorbed. Each fragment is alone in its cell on a clean face, where a film that grows is crowded and rough. Energies are electronic, with no zero-point energy unless they say so. The slab is Ni40Si40, with its lowest 32 atoms held, in a cell of 1.16 nm² by 22.5 Å, with a dipole correction. Its k-mesh is 2×2 shifted for structures and 3×3 shifted for energies, which are extrapolated from a Gaussian smearing of 0.2 eV. Each energy had a search for lower electronic states. rev-vdW-DF2's also tested for a magnet, and the other methods have spin only where it found one. Wavenumbers are with the slab held still, so by the reduced mass the stretch of a bond to one of its atoms is too low, by up to about half where that atom is much the lighter. Reactants and products are each at their lowest found, and apart, from runs that aren't among those timed here. Atoms count as bonded within 1.22 times the sum of their covalent radii plus 0.1 Å, and hollows of different stacking aren't told apart.", "search": "The learned potential PET-MAD began 18 scans and 40 guesses with the bonds half made, and refined the lowest, which it also tried at 24 other places. Another learned potential climbed from 32 copies of the lowest tops. DFT tried 4 of the lowest paths, and a lower one may exist. Moves between sites and conformers are taken to be faster than the step. One calculator jumped between all these structures, which is the likely cause of any warning on its trajectory's energy.", "known_errors": ["Against 15 barriers of small molecules on Ru, Rh, Ir and NiAl, derived from measurements (three are those of functionals that match molecular beams, one of them RPBE), the mean absolute error was 0.41 eV (46% of the mean size) in rev-vdW-DF2, 0.50 (55%) in r²SCAN+rVV10, 0.35 (39%) in optB88-vdW and 0.16 (18%) in RPBE. On average rev-vdW-DF2 put the 7 from the gas 0.56 eV (77%) too low, the 5 splittings on the surface 0.29 eV (31%) too low and the 3 recombinations 0.28 eV (22%) too high. In rev-vdW-DF2, 29 differences between them of over 0.2 eV (0.87 on average) were 58% off, and 86% had the right sign. So rev-vdW-DF2 missed our pass mark (0.2 eV and 25%, with differences under 50% off and 85% right in sign). RPBE met it. Trends between faces are barely tested. No measured case had a halogen, a precursor or a large ligand, or was on Mo or a silicide.", "A random 162 steps were searched again on PET-MAD alone, about three times as hard and from another seed. In rev-vdW-DF2 its top was over 0.1 eV lower (about 14% of a typical barrier) in 24, and that much higher in 11. Only 10 of the lower ones were converged saddles that lead to the products, and those were at most 0.5 eV lower.", "As a test of the program alone, VASP made r²SCAN+rVV10 single points on the same structures for 1099 steps of smaller fragments without spin. Its barriers differed from our DFT code's by a mean 0.004 eV (0.6% of their mean size), and by at most 0.03."], "outcome": "The top is a saddle that was converged on DFT's forces, with a negative curvature along its mode. DFT relaxations from its two sides gave the structures before and after it. Those could stop at 0.05 eV/Å, so either may be a shelf and no true minimum.", "top_above_the_reactants_eV": {"rev-vdW-DF2": 1.01, "r²SCAN+rVV10": 1.18, "optB88-vdW": 1.04, "RPBE": 1.15, "range": "0.17 eV, 16% of their mean size (0.17 eV without RPBE)"}, "reaction_energy_eV": {"rev-vdW-DF2": -0.49, "r²SCAN+rVV10": -0.55, "optB88-vdW": -0.56, "RPBE": -0.38, "range": "0.18 eV, 36% of their mean size (0.07 eV without RPBE)", "signs": "agree"}, "rates": {"about": "By transition-state theory, at kT/h over the highest in free energy of the top and the two sides, with no tunnelling, diffusion or count of equivalent paths. Where two fragments meet, a constant is per site, and is to be multiplied by both coverages. The adsorbate's atoms vibrate harmonically on a rigid slab, with imaginary modes and those under 50 cm⁻¹ raised to that, which understates the entropy of what is loosely bound.", "°C": [200, 300, 400], "forward": {"rev-vdW-DF2_zero_point_change_to_the_top_eV": -0.18, "rev-vdW-DF2_prefactor_over_the_top_at_300_°C_per_s": "2.0e+12", "log10_rate_constant_per_s": {"rev-vdW-DF2": [3.5, 5.1, 6.2], "r²SCAN+rVV10": [1.7, 3.5, 4.9], "optB88-vdW": [3.2, 4.8, 5.9], "RPBE": [2.0, 3.8, 5.1], "range": [1.8, 1.6, 1.3], "range_without_RPBE": [1.8, 1.6, 1.3]}}, "backward": {"rev-vdW-DF2_zero_point_change_to_the_top_eV": -0.11, "rev-vdW-DF2_prefactor_over_the_top_at_300_°C_per_s": "8.9e+12", "log10_rate_constant_per_s": {"rev-vdW-DF2": [-1.9, 0.8, 2.6], "r²SCAN+rVV10": [-4.3, -1.3, 0.9], "optB88-vdW": [-3.0, -0.1, 1.9], "RPBE": [-2.2, 0.5, 2.4], "range": [2.4, 2.1, 1.7], "range_without_RPBE": [2.4, 2.1, 1.7]}}}, "in_rev-vdW-DF2": {"apart": {"OH*": "O to 1 Si", "H*": "H to 1 Si", "O*": "O to 2 Si"}, "along_the_path": {"before": {"eV_against_the_top_on_the_structures_mesh": -1.02, "parting_O1–H2_Å": 0.97, "bonded": "O to 1 Si"}, "top": {"eV_against_the_top_on_the_structures_mesh": 0.0, "parting_O1–H2_Å": 1.37, "bonded": "O to 2 Si; H to 1 Ni"}, "after": {"eV_against_the_top_on_the_structures_mesh": -1.1, "parting_O1–H2_Å": 2.68, "bonded": "O to 2 Si; H to 2 Ni"}}, "at_the_top": {"bonds_to_the_slab_Å": {"O1–Si(s)": [1.8, 1.82], "H2–Ni(s)": [1.77]}, "bader_charge_e": -1.25, "bader_charges_e": {"O1": -1.45, "H2": 0.2}, "work_function_eV": {"clean": 5.01, "with_it": 5.04}, "d_band_centre_of_the_bonded_atoms_when_clean_eV": -1.77, "largest_move_of_a_slab_atom_Å": 0.32, "wavenumbers_cm-1": "1322i 310 363 485 610 833", "structure_Å": "O1 0.00 0.00 1.06; H2 1.14 -0.72 0.84; Si(s) 0.68 1.31 -0.01; Si(s) -1.21 -0.83 0.02; Ni(s) 2.12 -1.93 -0.02"}}, "run_times": ["a search for a fragment's poses with the learned potential PET-MAD (82 atoms): 175 s on 16 vCPUs (AMD EPYC).", "a search for a step's saddles with the learned potential PET-MAD (82 atoms): 631 s on 16 vCPUs (AMD EPYC).", "rev-vdW-DF2 search for a saddle and its ends in our DFT code, with the learned potential PET-MAD choosing the steps, 2 runs (82 atoms): 742 to 911 s each on 16 vCPUs (AMD EPYC).", "rev-vdW-DF2 relaxation of a slab in our DFT code (80 atoms): 40 s on 16 vCPUs (Intel Xeon).", "rev-vdW-DF2 single point on a slab in our DFT code, with a search for lower electronic states, 3 runs (80 to 82 atoms): 25 to 493 s each on 16 vCPUs (AMD EPYC, Intel Xeon).", "r²SCAN+rVV10 single point on a slab in our DFT code, with a search for lower electronic states, 2 runs (80 to 82 atoms): 243 to 245 s each on 16 vCPUs (Intel Xeon).", "optB88-vdW single point on a slab in our DFT code, with a search for lower electronic states, 2 runs (80 to 82 atoms): 48 to 84 s each on 16 vCPUs (AMD EPYC, Intel Xeon).", "RPBE single point on a slab in our DFT code, with a search for lower electronic states, 2 runs (80 to 82 atoms): 28 to 68 s each on 16 vCPUs (AMD EPYC, Intel Xeon).", "searches for saddles and their ends with a learned potential, and not DFT (82 atoms): 24 s on one shared H100.", "rev-vdW-DF2 force constants of an adsorbate by finite differences in our DFT code (82 atoms): 130 s on 16 vCPUs (AMD EPYC)."]}